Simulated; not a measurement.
{"formula": "Ba5Ir2", "space_group": "C2/c", "property": "Mössbauer parameters", "of": {"nucleus": "193Ir"}, "method": {"name": "r²SCAN", "program": "dft", "known_error": "These runs use's own PAW data, which differ from the ground state's."}, "notes": ["Spin–orbit coupling is left out, which can move the gradients at and beside Ir. In our tests it moved some heavy elements' by next to nothing, and Bi's in Bi₂Se₃ by over half."], "values": {"sites": {"Ir": {"isomer_shift_mm_per_s": 2.37, "quadrupole_splitting_mm_per_s": -1.6, "Vzz_1e21_V_per_m2": -10.0, "asymmetry": 0.46, "Vzz_axis": "at 85° to its shortest bond (to Ba)"}}}, "structure": {"cell": {"a": 17.604, "b": 7.409, "c": 8.203, "beta": 94.04}, "sites": [["Ba", "4e", 0, 0.0479, 0.25], ["Ba", "8f", 0.0888, 0.4035, 0.9087], ["Ba", "8f", 0.2128, 0.0725, 0.3352], ["Ir", "8f", 0.1088, 0.2255, 0.5768]], "relaxed_in": "r²SCAN", "starting_structure": "a calculated one, made by putting other elements into a structure from the Materials Project or the Crystallography Open Database and relaxing it with the learned potential PET-OMat"}, "ground_state": {"method": "r²SCAN", "program": "dft", "energy_above_hull_meV_per_atom": 70, "magnetic_order": "none"}, "notes_on_the_results": {"notes": ["The parameters are for atoms at rest. Velocities are for the γ ray of 73 keV. The splitting has the sign of eQVzz, for the ground level's tabulated quadrupole moment Q of +751 mb (Stone, IAEA, INDC(NDS)-0833, 2021).", "By Löwdin's projections in the DFT code, Ir's d orbitals hold 8.33 electrons, and dxy + dx²−y² − (dxz + dyz)/2 − dz² is −0.03, with z along the axis of Vzz. These counts move charge from anions to cations, so they compare only between sites with like neighbours, and to about 0.03 electron. A positive imbalance makes Vzz more positive, but uneven p orbitals, which aren't counted, often outweigh it.", "The isomer shift is against Ir metal, from the density at the nucleus by a straight line that is fitted to the measured shifts of 7 sites. So few sites make the known error itself unsure, and five of them are complex ions, which we calculated in salts of our own choice."]}, "run_times": {"this_property": ["r²SCAN single point with electric field gradients (14 atoms, 384 k-points): 52 s on 16 vCPUs (Intel Xeon).", "r²SCAN single point with electric field gradients on a coarser k-mesh as a check (14 atoms, 162 k-points): 1.7 min on 4 vCPUs (Intel Xeon).", "r²SCAN single point (14 atoms, 162 k-points): 26 s on 16 vCPUs (AMD EPYC).", "Together these used 28 vCPU-minutes."]}}